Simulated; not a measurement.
{"formula": "Ba2MgZnSb4", "space_group": "I-4m2", "property": "orbital make-up of the electronic states", "method": {"name": "r²SCAN+rVV10, with Löwdin's projections of the states", "program": "our DFT code", "known_error": "In our tests on 61 crystals, our DFT code and VASP agreed within 0.05 eV on a centre and 1 point on a share nine times in ten, but another choice of orbitals often changes a share by 10 to 60% of itself, and typically moves a centre by 0.1 eV, or by 0.3 for an early metal's d and 0.7 for a metal's p."}, "notes": ["Our DFT code projects the states on free atoms' orbitals, made orthogonal by Löwdin's method, and our own script averages over energy, so counts and shares are approximate.", "A shell's centre is the mean energy of the middle 80% of its filled states, over all its element's atoms, and its marks are the means around their 10% and 90% points. Its count includes its share of the bonds, so a formally empty shell has one too.", "In our tests against measurement (in arXiv:1505.05245 and arXiv:2007.11150), r²SCAN put the d states of Zn and Cd 1.6 to 3.2 eV too high.", "Energies are from the Fermi level, and states are counted down to −17 eV. A shell may have gaps between its marks, so its centre is a mean and needn't be a level. Weight in a distant band can pull a mark far out, and the centre too.", "Densities of states are of both spins, and are converged to about 5%, except beside narrow peaks and in dips. Those at the Fermi level are averaged over about 0.1 eV, so beside a steep edge they take in its tail.", "The rest of the states lies in shells that aren't named, such as most elements' outer s, or in no orbital, as between the atoms. Most metals' empty p shells aren't projected on, so their neighbours' counts and shares take in part of that weight.", "The empty d shell of Ba is projected on for the shares, and not for the counts.", "The d shell of Ba is wide enough to take in part of the neighbours' states, so its weight at the Fermi level can be too high.", "These states are calculated without spin–orbit coupling, which would split Ba 5p and Sb 5p."], "values": {"filled_shells": {"Ba 5p": {"electrons_per_atom": 6.0, "centre_eV": -13.67, "lower_mark_eV": -13.8, "upper_mark_eV": -13.2}, "Zn 3d": {"electrons_per_atom": 10.0, "centre_eV": -7.67, "lower_mark_eV": -7.8, "upper_mark_eV": -7.5}, "Sb 5s": {"electrons_per_atom": 1.8, "centre_eV": -9.04, "lower_mark_eV": -10.3, "upper_mark_eV": -5.5}, "Sb 5p": {"electrons_per_atom": 4.3, "centre_eV": -2.25, "lower_mark_eV": -5.2, "upper_mark_eV": -0.8}}, "states_at_the_fermi_level_per_eV_per_atom": 0.12, "mean_states_per_eV_per_atom_in_ranges_from_the_fermi_level": {"−1.5 to 0 eV": 0.52, "−0.3 to 0 eV": 0.24, "0 to 0.3 eV": 0.053, "0 to 1.5 eV": 0.16}, "shares_at_the_fermi_level_percent": {"Sb 5p": 67, "Ba 5d": 26, "Sb 5s": 4, "the rest": 3}, "states_at_the_fermi_level_per_eV_per_atom_of_its_element": {"Ba 5d": 0.13, "Zn 3d": 0.0, "Sb 5s": 0.01, "Sb 5p": 0.16}}, "structure": {"cell": {"a": 4.476, "c": 24.607}, "sites": [["Ba", "4e", 0, 0, 0.1125], ["Mg", "2c", 0, 0.5, 0.25], ["Zn", "2d", 0, 0.5, 0.75], ["Sb", "4e", 0, 0, 0.319], ["Sb", "4f", 0, 0.5, 0.5003]], "relaxed_in": "r²SCAN+rVV10", "starting_structure": "a calculated one from the Open Quantum Materials Database"}, "ground_state": {"method": "r²SCAN+rVV10", "program": "our DFT code", "energy_above_hull_meV_per_atom": 4, "magnetic_order": "none"}, "notes_on_the_results": {"notes": ["Within 1.5 eV of the Fermi level the density of states, per eV and atom and averaged over about 0.1 eV, is highest (0.90) at −1.35 eV. It stays above half of that from −2.98 to −0.68 eV, which reaches beyond those 1.5 eV. Within 1.5 eV of the Fermi level it is lowest (0.045) at +0.10 eV.", "The remaining notes are on the crystal's structure and ground state.", "Spin–orbit coupling takes the ground state's density of states at the Fermi level from 0.12 to 0.01 per eV per atom."]}, "run_times": {"this_property": ["Our DFT code, r²SCAN+rVV10 single point with density of states, 2 runs (8 atoms, 8×8×8 k-mesh, 15×15×15 k-mesh for the density of states): 72 to 74 s each on 16 vCPUs (AMD EPYC).", "Of these, the runs added for the analysis of the shells (methods run: r²SCAN+rVV10) used 19 vCPU-minutes.", "Of these, the runs added for the analysis of the Fermi level (methods run: r²SCAN+rVV10) used 20 vCPU-minutes.", "A calculation may also rest on runs that weren't added for it."]}}